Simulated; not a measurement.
{"formula": "PbNiSi2O6", "space_group": "C2/c", "property": "refractive index and optical absorption", "method": {"name": "r²SCAN+U by independent particles, moved to HSE06's gap, without excitons, local fields, phonons or spin–orbit coupling", "program": "dft", "known_error": "We have no test on magnets, and in our tests on 54 other crystals with direct gaps over 1.2 eV, it missed the refractive index measured below the gap by 3% on average."}, "notes": ["In a magnet one shift for all transitions is crude, and those within an ion's own shell, which colour many such crystals, are missing. If p, d or f levels of Pb form a band edge, spin–orbit coupling mixes them, which can brighten a weak or forbidden transition, though not one that parity forbids, and can shrink the spread between polarisations.", "Spin–orbit coupling, which is left out, narrows the band gap by an estimated 0.08 eV, and may move the onsets by as much.", "The onsets share the error of HSE06's gap. In our tests on 44 magnetic insulators of 3d metals, HSE06 missed the measured gap, mostly an edge of absorption, by 0.7 eV on average, and was usually too wide.", "The remaining notes are on the crystal's structure and ground state.", "In our tests on oxides of divalent Mn or Ni, the gap in r²SCAN with a U was mostly too narrow, by up to 1.8 eV.", "r²SCAN+U can choose the wrong magnetic order, or give one to a crystal that really has none."], "values": {"refractive_index_at_long_wavelengths": 1.88, "electronic_permittivity": 3.55, "refractive_index_at_589_nm": 1.92, "refractive_index_at_589_nm_by_polarisation": {"at 28° from a": 1.88, "along b": 1.91, "at 43° from c": 1.95}, "birefringence_at_long_wavelengths": 0.058, "birefringence_at_589_nm": 0.063, "abbe_number": 42, "onset_of_direct_absorption_at_1_per_μm_eV": 4.97, "onset_above_band_gap_eV": 0.09, "onset_of_direct_absorption_at_10_per_μm_eV": 5.84, "direct_absorption_at_589_nm_per_μm": 0, "efficiency_of_an_ideal_solar_cell_0.5_μm_thick_by_direct_absorption_percent": 0.0}, "structure": {"cell": {"a": 9.903, "b": 9.231, "c": 5.317, "beta": 105.11}, "sites": [["Pb", "4e", 0, 0.2102, 0.25], ["Ni", "4e", 0, 0.5944, 0.25], ["Si", "8f", 0.2171, 0.0895, 0.7879], ["O", "8f", 0.1129, 0.4213, 0.1355], ["O", "8f", 0.147, 0.2452, 0.712], ["O", "8f", 0.161, 0.0148, 0.0244]], "relaxed_in": "r²SCAN+U (U = 2.4 eV on Ni)", "starting_structure": "a calculated one from the Open Quantum Materials Database"}, "ground_state": {"method": "r²SCAN+U", "program": "dft", "energy_above_hull_meV_per_atom": 20, "magnetic_order": "antiferromagnetic"}, "notes_on_the_results": {"notes": ["Every transition is moved up by 1.03 eV, which makes the least direct gap 4.94 eV, as in HSE06. The band gap in HSE06 is 4.88 eV, and without phonons nothing is absorbed between the two.", "The transition across r²SCAN+U's least direct gap is weak: its Kane energy 2|p|²/m is 0.10 eV, as a mean over polarisations. The first transition at that point whose mean Kane energy is 1 eV or more lies 0.72 eV higher.", "Some polarisation reaches 1 per μm at 4.94 eV, and at 5.45 eV all of them do, a spread of 0.51 eV. The first polarisation lies at 52° from a and the last at 29° from c, 82° apart.", "Up to 12 eV, the mean ε₂, smoothed by 0.1 eV, has a peak of 4.5 at 7.9 eV."]}, "run_times": {"this_property": ["HSE06 single point with band energies (40 atoms, 12 k-points, bands at 7 k-points, spin-polarised): 93 s on 16 vCPUs (Intel Xeon).", "r²SCAN+U single point with independent-particle optics (40 atoms, 90 k-points, 45-point k-mesh for the optics, 279 bands, k·p interpolation between the k-points, spin-polarised): 2.4 min on 16 vCPUs (Intel Xeon).", "r²SCAN+U single point with independent-particle optics (40 atoms, 90 k-points, 1 k-point for the optics, 85 empty bands, spin-polarised): 97 s on 16 vCPUs (Intel Xeon).", "Together these used 89 vCPU-minutes."]}}